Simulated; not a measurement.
{"formula": "Y4FeSb", "space_group": "C2/c", "property": "electric field gradients and quadrupole couplings", "method": {"name": "r²SCAN", "program": "dft", "known_error": "In our tests on 74 crystals, none a known magnet or with a U, 83 quadrupole couplings lay typically 10% from the measured ones, but small ones can be far off, and in four salts with nearly degenerate d orbitals Fe's Mössbauer splittings were mostly 1.6 to 3 times too large."}, "notes": ["The gradients are for atoms at rest. Vzz is the tensor's principal value of largest size. A coupling is the size of eQVzz/h, for the isotope's tabulated quadrupole moment Q (Stone, IAEA, INDC(NDS)-0833, 2021). A site's number counts its element's sites in the structure's order.", "Spin–orbit coupling is left out, which can move the gradients at and beside Sb. In our tests it moved some heavy elements' by next to nothing, and Bi's in Bi₂Se₃ by over half.", "The gradients are those of the magnetic state, whose order, uneven filling of the orbitals or slight distortion can give a site a gradient or an asymmetry that the structure's symmetry forbids. Where it makes a site's atoms differ, the largest is given. An NQR line leaves out the hyperfine field of that order, which would split it.", "The remaining notes are on the crystal's structure and ground state.", "r²SCAN puts the magnetic metals Cr, Fe and Co too low in energy beside many of their compounds, so one that has been made can seem unstable, most of all where that element is among its competing phases.", "r²SCAN can give a metal moments that are too large, or that the real one lacks, and can choose the wrong order."], "caution": "Some of these results are doubtful; see the notes after them.", "structure": {"cell": {"a": 8.991, "b": 13.46, "c": 6.124, "beta": 116.49}, "sites": [["Y", "8f", 0.1131, 0.1742, 0.0755], ["Y", "8f", 0.2181, 0.4295, 0.3257], ["Fe", "4e", 0, 0.9994, 0.25], ["Sb", "4e", 0, 0.6259, 0.25]], "relaxed_in": "r²SCAN", "starting_structure": "a calculated one from the Alexandria database"}, "values": {"sites": {"Y1": {"Vzz_1e21_V_per_m2": 3.71, "asymmetry": 0.91}, "Y2": {"Vzz_1e21_V_per_m2": -3.53, "asymmetry": 0.67}, "Fe": {"Vzz_1e21_V_per_m2": 1.24, "asymmetry": 0.19}, "Sb": {"Vzz_1e21_V_per_m2": 10.6, "asymmetry": 0.01, "Vzz_axis": "at 72° to its shortest bond (to Y)", "isotope": "121Sb", "quadrupole_coupling_size_MHz": 140, "highest_NQR_line_MHz": 41.9}}}, "ground_state": {"method": "r²SCAN", "program": "dft", "energy_above_hull_meV_per_atom": 104, "magnetic_order": "antiferromagnetic"}, "notes_on_the_results": {"notes": ["By Löwdin's projections, Sb's p orbital along the axis of Vzz holds 1.29 electrons, and the two across it 1.33 each on average. These counts move charge from anions to cations, so they compare only between sites with like neighbours, and to about 0.03 electron. In our tests an imbalance of under 0.2 electron followed the gradient poorly.", "At Y1, Y2 and Fe, a coarser mesh of k-points may change the gradient by up to a quarter, or by 0.04 × 10²¹ V/m² where it is small.", "Where the asymmetry is near 1, Vzz's sign and axis say little."]}, "run_times": {"this_property": ["r²SCAN single point with electric field gradients, 2 runs (24 atoms, spin-polarised): 5.0 min (144 k-points) and 8.4 min (288 k-points) on 16 vCPUs (AMD EPYC).", "r²SCAN single point (24 atoms, 144 k-points, spin-polarised): 4.9 min on 16 vCPUs (AMD EPYC).", "Together these used 4.9 vCPU-hours."]}}